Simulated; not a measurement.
{"material": "amorphous Ge₁₄Te₃₄Se₃₀S₂₂", "family": "infrared chalcogenide glasses", "design": {"base": "Te", "second": "Se", "second_percent": 30, "third": "Ge", "third_percent": 14, "fourth": "S", "fourth_percent": 22}, "nominal_atomic_percent": {"Ge": 14.0, "S": 22.0, "Se": 30.0, "Te": 34.0}, "method": "One cell of this glass, which learned potentials quenched from the melt and DFT then relaxed. One cell's values scatter about the glass's. The melts were cooled under a load, which was chosen to bring six trial glasses near their measured densities. So fast a quench leaves more disorder than a real glass has, and the composition may really crystallise or unmix. VASP then calculated the cells in r²SCAN+rVV10 at one k-point, without spin. A cell counts as relaxed if no force is over 0.15 eV/Å. A learned potential proposes how the ions follow a strain or a field, and directions in which it slides are pinned. That can leave one cell's modulus a fifth too high. The moduli are Voigt's averages, an upper bound. Neighbours are counted within 0.4 Å of the sum of their covalent radii but not across four-membered rings, and their means are over the atoms. The mean bond length averages each kind of bond's median. The formation energy is from the elements' crystals and molecules, whose runs had their own cutoff and k-meshes, with no correction. The electrons' responses are plain r²SCAN's. The spectrum is of independent electrons on a finer mesh, with the empty bands raised by HSE06's shift. Tauc's line is fitted where α is 100,000 to 400,000 per cm. The index is at 1550 nm, from that spectrum alone. The index leaves out the defects' absorption, below the Tauc gap or under 0.25 eV in r²SCAN. A nearly gapless cell's index can be a fifth from the others'.", "check_against_measurements": {"summary": "Against measurements on chalcogenide films and glasses, this method's mean error, and its root-mean-square error in a change, were: density 3% low and 4% (32 cases, and 1 with no value); Young's modulus 14% low and 20% (32 cases); index 7% high and 11% (18 cases); dielectric constant κ 4% high and 24% (8 cases, and 2 with no value); Tauc gap 22% low and 29% (27 cases). Over amorphous materials of all sorts, they were 1% high and 2% for 50 bond lengths, and 1% high and 13% for 53 coordination numbers. Between like materials the Tauc gap did no better than predicting no change. There were too few cases to judge dielectric constant κ. No formation energy or thermal conductivity was compared.", "properties": {"density": {"bar": "met", "least_change_taken_as_resolved": "10%"}, "Young's modulus": {"bar": "missed, with an error in a change of 20%, against a bar of 13% and 44% for predicting no change", "least_change_taken_as_resolved": "22%"}, "refractive index": {"bar": "missed, with an error in a change of 11%, against a bar of 3.5% and 22% for predicting no change", "least_change_taken_as_resolved": "13%"}, "mean bond length": {"bar": "missed, with an error in a change of 2.7% among films, against a bar of 2% and 22% for predicting no change", "least_change_taken_as_resolved": "4%"}, "mean coordination number": {"bar": "missed, with an error in a change of 13% (15% among films), against a bar of 10% and 69% for predicting no change", "least_change_taken_as_resolved": "17%"}}, "failed": {"Tauc gap, between like materials": "an error in a change of 29%, against a bar of 9% and 24% for predicting no change"}}, "atoms_in_the_cell": {"Ge": 14, "S": 22, "Se": 30, "Te": 34}, "density_g_per_cm3": 4.447, "youngs_modulus_gpa": 16.826, "mean_coordination": 2.34, "mean_bond_length_angstrom": 2.455, "formation_energy_ev_per_atom": -0.037, "refractive_index": 3.211, "tauc_gap_ev": 0.947, "bulk_modulus_gpa": 13.341, "shear_modulus_gpa": 6.523, "hse06_gap_between_levels_at_gamma_ev": 0.268, "failures": ["It gave no response to a field. Its gap in r²SCAN is under 0.25 eV, which is too narrow for a finite field."], "structure_from_the_learned_potential": {"cubic_cell_side_angstrom": 14.572, "positions_angstrom": {"Ge": [[13.284, 5.905, 6.51], [12.815, 0.257, 10.58], [0.721, 8.503, 10.502], [9.067, 3.545, 8.283], [2.173, 6.164, 11.696], [12.59, 3.019, 8.297], [3.506, 13.522, 11.737], [1.543, 1.122, 11.103], [14.175, 8.833, 4.872], [3.576, 2.259, 8.488], [11.32, 5.864, 9.806], [11.376, 12.586, 11.864], [11.417, 6.887, 3.646], [5.538, 11.4, 12.464]], "S": [[0.474, 7.929, 3.065], [12.819, 5.333, 4.414], [7.255, 8.402, 11.091], [10.904, 0.212, 11.74], [1.414, 4.346, 12.697], [9.893, 14.529, 4.465], [7.912, 4.773, 12.908], [1.635, 2.67, 9.529], [3.43, 3.694, 6.758], [3.316, 11.664, 12.948], [2.995, 9.232, 8.194], [12.986, 0.815, 8.438], [0.301, 7.488, 6.525], [1.91, 13.682, 10.17], [1.812, 10.254, 9.607], [14.262, 4.002, 7.168], [14.113, 1.313, 12.035], [13.134, 12.613, 10.483], [1.417, 8.079, 12.591], [0.101, 3.016, 0.88], [10.841, 3.284, 6.949], [2.355, 10.83, 2.594]], "Se": [[5.957, 0.569, 6.647], [8.683, 1.554, 9.512], [1.628, 2.985, 2.668], [11.895, 6.523, 1.284], [8.417, 9.19, 1.859], [4.168, 10.787, 7.292], [7.263, 11.547, 6.113], [12.165, 11.887, 14.02], [3.144, 1.014, 12.845], [9.468, 11.351, 11.23], [5.696, 13.216, 10.891], [8.961, 2.976, 13.615], [11.831, 9.059, 4.481], [6.354, 11.927, 0.07], [13.042, 9.213, 10.344], [4.009, 14.54, 7.92], [5.315, 9.085, 11.852], [12.202, 8.688, 0.485], [5.366, 2.738, 9.923], [9.202, 6.489, 4.273], [4.543, 5.976, 11.845], [9.618, 11.202, 1.847], [4.374, 13.602, 3.989], [7.422, 4.413, 6.844], [0.26, 11.082, 5.29], [5.943, 1.139, 0.836], [1.289, 6.443, 9.509], [12.569, 3.949, 10.437], [11.439, 6.844, 7.642], [9.043, 5.239, 9.949]], "Te": [[11.009, 12.006, 7.083], [13.738, 11.54, 7.556], [5.136, 8.47, 1.436], [11.689, 0.536, 0.971], [4.469, 9.384, 3.999], [8.614, 8.921, 5.261], [14.467, 1.385, 3.877], [5.159, 5.241, 9.495], [7.932, 0.448, 2.646], [7.733, 2.578, 5.018], [6.161, 7.689, 5.466], [8.809, 3.536, 2.536], [11.61, 13.47, 3.256], [8.09, 14.266, 7.818], [1.628, 0.233, 5.696], [3.649, 2.221, 4.813], [11.842, 7.502, 11.775], [0.241, 14.021, 1.48], [7.038, 6.169, 0.172], [2.946, 6.858, 0.858], [4.106, 4.343, 0.909], [6.773, 7.956, 8.633], [9.997, 10.213, 8.903], [8.737, 12.743, 14.409], [0.045, 9.635, 1.356], [6.599, 10.74, 8.437], [5.444, 4.189, 3.322], [6.669, 12.566, 3.334], [14.468, 5.171, 14.477], [7.221, 1.1, 13.243], [2.983, 12.96, 1.837], [11.505, 2.961, 2.311], [8.678, 8.315, 14.023], [0.133, 12.179, 13.735]]}}, "structure_relaxed_by_dft": {"cubic_cell_side_angstrom": 14.655, "positions_angstrom": {"Ge": [[13.439, 5.969, 6.594], [12.911, 0.31, 10.721], [0.929, 8.51, 10.537], [9.204, 3.608, 8.297], [2.29, 6.131, 11.819], [12.752, 3.11, 8.427], [3.423, 13.539, 11.755], [1.545, 1.169, 11.199], [14.351, 8.855, 4.901], [3.588, 2.273, 8.564], [11.414, 5.978, 9.867], [11.398, 12.662, 11.828], [11.585, 6.89, 3.682], [5.398, 11.362, 12.455]], "S": [[0.61, 7.908, 3.116], [12.95, 5.335, 4.515], [7.209, 8.469, 11.107], [11.017, 0.239, 11.921], [1.439, 4.362, 12.833], [9.577, 13.817, 4.424], [7.837, 4.927, 12.933], [1.694, 2.765, 9.671], [3.419, 3.787, 6.897], [3.187, 11.678, 12.964], [3.049, 9.42, 8.06], [13.118, 0.896, 8.587], [0.376, 7.552, 6.616], [1.798, 13.809, 10.232], [1.905, 10.325, 9.554], [14.427, 4.087, 7.29], [14.21, 1.388, 12.167], [13.208, 12.743, 10.522], [1.565, 8.101, 12.653], [14.572, 3.243, 1.021], [11.026, 3.337, 7.033], [2.362, 10.822, 2.532]], "Se": [[5.929, 0.578, 6.71], [8.77, 1.655, 9.586], [1.529, 3.2, 2.844], [12.018, 6.495, 1.318], [8.909, 8.867, 1.839], [4.304, 10.985, 7.322], [7.661, 11.544, 6.264], [12.011, 11.681, 13.924], [3.174, 0.947, 12.907], [9.436, 11.677, 10.922], [5.583, 13.146, 10.844], [8.867, 3.093, 13.604], [12.009, 9.076, 4.466], [6.209, 12.042, 14.605], [13.347, 9.231, 10.232], [3.943, 14.643, 7.932], [5.234, 9.048, 11.887], [12.309, 8.682, 0.583], [5.475, 2.68, 9.908], [9.315, 6.538, 4.218], [4.653, 5.844, 12.024], [9.245, 11.227, 2.013], [4.105, 13.756, 3.98], [7.589, 4.271, 6.721], [0.265, 11.147, 5.253], [5.898, 1.277, 0.96], [1.591, 6.471, 9.558], [12.717, 4.11, 10.546], [11.543, 6.902, 7.68], [9.136, 5.314, 9.963]], "Te": [[11.031, 11.888, 7.028], [13.822, 11.649, 7.5], [5.137, 8.637, 1.502], [11.588, 0.451, 1.173], [4.538, 9.504, 4.082], [8.813, 8.967, 5.244], [14.49, 1.479, 3.839], [5.236, 5.185, 9.649], [7.787, 0.26, 2.598], [8.117, 2.392, 4.959], [6.313, 7.813, 5.5], [8.786, 3.582, 2.532], [11.761, 13.641, 3.518], [8.113, 14.515, 7.886], [1.522, 0.349, 5.716], [3.528, 2.413, 4.874], [11.933, 7.74, 11.741], [0.029, 14.098, 1.48], [7.086, 6.289, 0.17], [3.089, 6.868, 0.952], [4.522, 4.459, 0.999], [6.703, 7.993, 8.642], [10.281, 10.17, 9.034], [8.706, 12.431, 14.501], [0.094, 9.55, 1.368], [6.789, 10.776, 8.452], [5.31, 4.524, 3.617], [6.336, 12.635, 3.309], [14.571, 5.323, 14.568], [7.13, 1.248, 13.397], [2.843, 12.989, 1.813], [11.461, 3.044, 2.179], [8.813, 8.446, 13.981], [14.542, 12.105, 13.892]]}}, "run_times": ["melt and quench on a learned NEP in LAMMPS, and an anneal on PET-MAD-S 1.6, 6 runs (100 atoms): 1,081 to 1,139 s each on 4 vCPUs (AMD EPYC).", "r²SCAN+rVV10 relaxation in VASP, 6 runs (100 atoms): 691 to 2,208 s each on 16 vCPUs (AMD EPYC).", "r²SCAN response to a field in VASP, with no result, 3 runs: 134 to 153 s each on 16 vCPUs (AMD EPYC, Intel Xeon).", "r²SCAN+rVV10 elastic constants in VASP, with no result: 1,161 s on 16 vCPUs (AMD EPYC).", "HSE06 levels in VASP, 4 runs (100 atoms): 180 to 273 s each on 16 vCPUs (AMD EPYC, Intel Xeon).", "r²SCAN optical spectrum in VASP, 4 runs (100 atoms): 850 to 943 s each on 16 vCPUs (AMD EPYC).", "r²SCAN+rVV10 elastic constants in VASP, 5 runs (100 atoms): 1,274 to 2,850 s each on 16 vCPUs (AMD EPYC, Intel Xeon).", "r²SCAN response to a field in VASP (100 atoms): 7,356 s on 16 vCPUs (AMD EPYC).", "r²SCAN+rVV10 force constants in VASP (100 atoms): 800 s on 16 vCPUs (AMD EPYC)."]}